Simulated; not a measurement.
{"film": "amorphous Zn₂SiO₄", "guest": "Co", "charge": "+2", "method": "Plane-wave PAW DFT in our DFT code, at Γ, in fixed periodic cells with one added atom of the guest. Many starts were proposed by a learned potential, and r²SCAN found every structure here, with a cutoff of 330 eV, coarse grids and a held total spin. Energies are single points at those structures, with a free spin and the program's search for lower electronic states, in r²SCAN, r²SCAN+rVV10 and PBEsol at 570 eV, and in HSE06 and DD-PBE0 at 510 eV. (The cutoffs are smooth, and the program's warnings quote their upper ends, 10% higher.) Another method may prefer another site, spin or path than r²SCAN's. DD-PBE0 is PBE0 with 1/ε∞ of exact exchange, here 0.32. A full shell with a wide gap was tested for a magnetic state only in r²SCAN. There is no spin–orbit coupling, and no thermal or zero-point term. A cell's highest filled and lowest empty Kohn–Sham levels are given where they lie at the guest, shifted for its images, which can put them outside the gap.", "cells": "The film is modelled by 5 periodic cells, with no surface, which were chosen from 8 for a low energy and a wide gap. They were quenched from the melt, with springs to keep hot anions from pairing: 5 by the learned potential NEP89, under 1 GPa, at a median of about 8 K/ps. The learned potential PET-MAD-S 1.6 then annealed each briefly and kept whichever of 320 or more local disturbances lowered it, and r²SCAN+rVV10 relaxed it to zero stress. This record uses 2 of them.", "check_against_measurements": "This film and charge haven't been checked. In the method's main check, which it missed, singly charged ions' barriers in SiO₂ and As₂Se₃ were about a quarter too low. Six looser comparisons were from 56% too low to 31% too high, and four disputed or doubtful measurements were missed by factors of 2 to 9.", "known_errors": "Cells' barriers scatter by a median 21% of their mean. A missed chain leaves a barrier too high, and a missed site too low. Searched twice as hard from another seed, 11 barriers under 2.8 eV moved by a mean of 7% (37% at worst). Higher ones are usually too high: 11 moved by a mean of 12% (39% at worst), mostly downwards. The RPA, at r²SCAN's structures, differed from 113 full shells' barriers by a mean of 4%, and VASP's r²SCAN from 14 barriers by 1%. In cells four times as large, 9 barriers at charge +1 moved by a mean of 1.4%, and 3 other saddles weren't found again. Real films have rarer and deeper traps, and other defects, than a few small cells do.", "film_alone": {"atoms_in_a_cell": {"O": 64, "Si": 16, "Zn": 32}, "density_g_per_cm3": 4.56, "r²SCAN_permittivity_at_Γ_as_a_median_of_three_cells": {"static": 9.92, "optical": 3.15}, "gap_at_Γ_eV": {"r²SCAN": 2.85, "r²SCAN+rVV10": 2.79, "PBEsol": 2.27, "HSE06": 4.15, "DD-PBE0": 5.62}}, "definitions": "A cell's barrier is the highest top on the lowest chain of hops found that takes the guest from its lowest site to a site at least 10 Å away, and counts from the lowest site. The search, in r²SCAN, pulled the guest from the low sites in many directions, ran elastic bands between some of them, converged the saddles that mattered, and relaxed to both sides of each. The other methods were run only at the first site and r²SCAN's one or two highest tops, so they can miss their own highest. It's that atom's own barrier, with no field and no other defect. The charge is the whole cell's, and the barrier has no correction for its images. The film's strain energy is that of its atoms as they stand, with the guest taken away, over the untouched film. Its lasting change compares the last site with the first, each emptied and relaxed. Two of the film's atoms count as bonded up to 0.33 Å over their covalent radii's sum, unless both are Si, Ge, B or P and they share two or more N, O or C neighbours. A bond is listed as broken or made only if their distance also changes by over 0.5 Å, and a metal's contacts with metals, Si or Ge aren't listed.", "this_charge's_mean_energy_over_the_stablest_at_mid-gap_eV": {"r²SCAN": 0.0, "HSE06": 0.0}, "mean_barrier_eV": {"r²SCAN+rVV10": 1.88, "PBEsol": 1.7, "HSE06": 2.0, "DD-PBE0": 2.08}, "methods_spread_percent_of_r²SCAN's": 20, "methods_agree_on_the_cells'_order": true, "rates": {"about": "log₁₀ of the rate a second of such a move, from each method's mean barrier, with an assumed prefactor of 10¹³ a second, no field, and the film and the charge unchanged. An error of 0.2 eV is 1.5 powers of ten at 400 °C.", "100 °C": {"r²SCAN": -12.7, "r²SCAN+rVV10": -12.4, "PBEsol": -10.0, "HSE06": -14.0, "DD-PBE0": -15.1, "r²SCAN's_slowest_and_fastest_cells": [-13.8, -11.5]}, "400 °C": {"r²SCAN": -1.2, "r²SCAN+rVV10": -1.1, "PBEsol": 0.3, "HSE06": -2.0, "DD-PBE0": -2.6, "r²SCAN's_slowest_and_fastest_cells": [-1.9, -0.6]}}, "by_cell": {"cell 1": {"search": "5 paths that a learned potential proposed, 238 pulls and 13 bands met 147 sites and 27 converged saddles, in 9,832 force calls, of which the last 4,085 gained little or nothing.", "barrier_eV": {"r²SCAN": 1.98, "r²SCAN+rVV10": 1.96, "PBEsol": 1.72, "HSE06": 2.12, "DD-PBE0": 2.19}, "r²SCAN": {"lowest_site": {"film's_bonds_changed": {"broken": {"Zn–O": 7}, "made": {"Zn–O": 3}}, "neighbours_Å": "O 1.98, O 2.05, O 2.05, O 2.12, O 2.15", "guest's_Bader_charge_e": 1.4, "cell's_moment_μB": 3.0, "guest's_Hirshfeld_moment_μB": 2.68, "highest_filled_level": {"over_the_film's_valence_edge_eV": 0.35, "share_on_the_guest": 0.85}, "film's_strain_energy_eV": 3.38}, "highest_top": {"distance_from_the_lowest_site_Å": 1.9, "film's_bonds_changed_since_then": {"broken": {"Zn–O": 3}, "made": {"Zn–O": 5}}, "neighbours_Å": "O 1.97, O 2.01, O 2.13, O 2.29, O 2.29", "guest's_Bader_charge_e": 1.29, "cell's_moment_μB": 3.0, "guest's_Hirshfeld_moment_μB": 2.6, "lowest_empty_level": {"over_the_film's_valence_edge_eV": 1.48, "share_on_the_guest": 0.84}, "film's_strain_energy_eV": 2.74, "atoms_within_3.6_Å_of_the_guest_xyz": "O 1.75 -0.46 -0.78; O -1.86 0.26 -0.71; O -1.21 -1.30 1.17; O 1.35 1.84 0.00; O -0.62 -1.89 -1.12; Si -1.94 -1.34 -0.36; Si 2.58 0.75 0.00; O 0.45 0.82 2.60; Zn 0.94 0.02 -2.78; Zn 0.38 2.55 1.53; Zn 0.34 -2.67 1.38; O 0.01 1.77 -2.51; Zn -2.47 1.97 -0.25; O 2.84 0.28 1.52; Si 1.82 -0.02 2.78; O -1.47 2.88 1.19; O 1.55 -1.61 2.63; Zn 2.33 -2.41 -0.87"}, "hops": [{"top_eV": 1.98, "neighbours_at_the_top_Å": "O 1.97, O 2.01, O 2.13, O 2.29, O 2.29", "next_site_eV": 0.55, "neighbours_there_Å": "O 1.95, O 1.97, O 1.98, O 2.04, O 2.40", "guest_moves_Å": 3.7, "film's_largest_move_Å": 2.3, "lesser_sites_passed": 1}, {"top_eV": 1.66, "neighbours_at_the_top_Å": "O 1.91, O 2.05, O 2.06, O 2.06", "next_site_eV": 0.17, "neighbours_there_Å": "O 1.90, O 1.97, O 1.98, O 2.11", "guest_moves_Å": 5.0, "film's_largest_move_Å": 2.5, "lesser_sites_passed": 6}, {"top_eV": 1.01, "neighbours_at_the_top_Å": "O 1.94, O 2.03, O 2.10, O 2.18, O 2.48, Zn 2.60", "next_site_eV": 0.51, "neighbours_there_Å": "O 2.01, O 2.02, O 2.04, O 2.11, O 2.29", "guest_moves_Å": 2.7, "film's_largest_move_Å": 2.2}, {"top_eV": 1.15, "neighbours_at_the_top_Å": "O 1.89, O 1.91, O 1.98, O 2.46", "next_site_eV": -0.03, "neighbours_there_Å": "O 2.00, O 2.09, O 2.09, O 2.17, O 2.18, O 2.39", "guest_moves_Å": 2.3, "film's_largest_move_Å": 2.6, "lesser_sites_passed": 1}, {"top_is": "the highest point of a pull or a band, as no saddle converged", "neighbours_at_the_top_Å": "O 1.90, O 1.91, O 2.12, O 2.24", "next_site_eV": 0.13, "neighbours_there_Å": "O 2.07, O 2.08, O 2.09, O 2.14, O 2.15", "guest_moves_Å": 0.1, "film's_largest_move_Å": 0.7}, {"neighbours_at_the_top_Å": "O 1.88, O 1.91, O 1.98, O 2.42", "next_site_eV": 1.7, "neighbours_there_Å": "O 1.87, O 1.91, O 2.03, O 2.08, O 2.24", "guest_moves_Å": 2.9, "film's_largest_move_Å": 0.6}], "film's_bonds_changed_at_the_end": {"broken": {"Zn–O": 11}, "made": {"Zn–O": 13}}, "lasting_change_in_the_film_eV": -0.36}}, "cell 2": {"search": "13 paths that a learned potential proposed, 1153 pulls and 30 bands met 521 sites and 119 converged saddles, in 46,253 force calls, of which the last 7,647 gained little or nothing. It had gone on from a lower site that was found after it first ended.", "barrier_eV": {"r²SCAN+rVV10": 1.8, "PBEsol": 1.69, "HSE06": 1.88, "DD-PBE0": 1.96}, "r²SCAN": {"lowest_site": {"film's_bonds_changed": {"broken": {"Zn–O": 42}, "made": {"Zn–O": 41}}, "neighbours_Å": "O 1.93, O 2.02, O 2.02, O 2.04, O 2.24", "guest's_Bader_charge_e": 1.32, "cell's_moment_μB": 3.0, "guest's_Hirshfeld_moment_μB": 2.61, "highest_filled_level": {"over_the_film's_valence_edge_eV": 0.07, "share_on_the_guest": 0.81}, "film's_strain_energy_eV": 1.31, "atoms_within_3.6_Å_of_the_guest_xyz": "O 1.00 1.65 -0.10; O 1.31 -1.42 0.58; O -1.90 0.28 0.61; O 0.18 -1.14 -1.68; O 0.04 0.40 2.20; Si 1.29 -2.14 -0.89; Si -1.46 1.03 2.04; Zn 1.75 1.40 1.74; Zn 0.40 0.42 -2.89; Zn 0.59 -1.60 2.42; Si 1.30 2.84 -1.17; Zn -3.17 -1.28 0.62; Zn -1.26 -2.60 -2.08"}, "highest_top": {"distance_from_the_lowest_site_Å": 9.2, "film's_bonds_changed_since_then": {"broken": {"Zn–O": 3}, "made": {"Zn–O": 3}}, "neighbours_Å": "O 1.98, O 2.01, O 2.03, O 2.13, O 2.48, Zn 2.58", "guest's_Bader_charge_e": 1.28, "cell's_moment_μB": 3.0, "guest's_Hirshfeld_moment_μB": 2.58, "highest_filled_level": {"over_the_film's_valence_edge_eV": 0.06, "share_on_the_guest": 0.79}, "lowest_empty_level": {"over_the_film's_valence_edge_eV": 1.86, "share_on_the_guest": 0.83}, "film's_strain_energy_eV": 2.31, "atoms_within_3.6_Å_of_the_guest_xyz": "O 0.12 -1.94 -0.37; O -1.35 0.31 -1.46; O 0.51 0.02 1.96; O -1.86 -0.07 1.04; O 2.09 -0.65 -1.18; Zn -0.83 1.48 1.95; Zn 2.50 0.16 0.62; Si -2.66 0.22 -0.37; O 1.91 1.97 0.34; Si 1.73 -2.13 -0.49; Zn -0.63 -1.60 -2.21; Zn -1.12 -1.52 2.14; O -0.98 2.79 0.43; Zn -1.44 2.49 -1.49; O 2.48 -2.00 0.95"}, "hops": [{"top_eV": 1.49, "neighbours_at_the_top_Å": "O 1.90, O 1.97, O 2.02, O 2.19, Zn 2.61", "next_site_eV": 1.06, "neighbours_there_Å": "O 1.95, O 2.00, O 2.02, O 2.06", "guest_moves_Å": 2.2, "film's_largest_move_Å": 1.5, "lesser_sites_passed": 2}, {"top_eV": 1.42, "neighbours_at_the_top_Å": "O 1.86, O 1.97, O 2.07, O 2.08", "next_site_eV": 0.59, "neighbours_there_Å": "O 1.94, O 1.95, O 2.04, O 2.17, O 2.27", "guest_moves_Å": 3.0, "film's_largest_move_Å": 1.3, "lesser_sites_passed": 1}, {"top_eV": 1.52, "neighbours_at_the_top_Å": "O 1.93, O 1.93, O 1.96, Zn 2.80", "next_site_eV": 1.28, "neighbours_there_Å": "O 1.92, O 1.99, O 2.01, O 2.02", "guest_moves_Å": 1.8, "film's_largest_move_Å": 1.2, "lesser_sites_passed": 1}, {"top_eV": 1.55, "neighbours_at_the_top_Å": "O 1.88, O 1.94, O 1.98, O 2.40, Zn 2.59, Zn 2.69", "next_site_eV": 0.71, "neighbours_there_Å": "O 2.02, O 2.02, O 2.09, O 2.12, O 2.15", "guest_moves_Å": 2.5, "film's_largest_move_Å": 2.5, "lesser_sites_passed": 2}, {"neighbours_at_the_top_Å": "O 1.98, O 2.01, O 2.03, O 2.13, O 2.48, Zn 2.58", "next_site_eV": 0.63, "neighbours_there_Å": "O 2.01, O 2.02, O 2.03, O 2.08, O 2.34, Zn 2.68", "guest_moves_Å": 4.4, "film's_largest_move_Å": 2.5, "lesser_sites_passed": 3}, {"top_eV": 1.14, "neighbours_at_the_top_Å": "O 1.95, O 2.02, O 2.05, O 2.32, Zn 2.59", "next_site_eV": 1.02, "neighbours_there_Å": "O 1.96, O 2.02, O 2.04, O 2.08, Zn 2.60", "guest_moves_Å": 1.4, "film's_largest_move_Å": 0.5}], "film's_bonds_changed_at_the_end": {"broken": {"Zn–O": 5}, "made": {"Zn–O": 3}}, "lasting_change_in_the_film_eV": 0.0}}}, "run_times": ["further relaxations at one charge, in r²SCAN at the searches' cutoff, in our DFT code, 2 runs (113 atoms): 4,129 to 5,789 s each on 16 vCPUs (AMD EPYC 9755, Intel Xeon).", "a stretch of the search for hops, in r²SCAN at the searches' cutoff, in our DFT code, 2 runs (113 atoms): 8,510 to 9,311 s each on 16 vCPUs (AMD EPYC).", "a stretch of the search for hops, in r²SCAN at the searches' cutoff, in our DFT code, 9 runs (113 atoms): 415 to 4,264 s each on one H100.", "searches for saddles and their ends with a learned potential, and not DFT, 6 runs (113 atoms): 280 to 684 s each on one shared H100.", "saddles from proposed paths, in r²SCAN at the searches' cutoff, in our DFT code, 3 runs (113 atoms): 222 to 328 s each on one H100.", "single points in r²SCAN, with the search for lower states, in our DFT code, 9 runs (112 to 113 atoms): 108 to 2,571 s each on 8 vCPUs (AMD EPYC, AMD EPYC 9755, Intel Xeon).", "single points in r²SCAN, then r²SCAN+rVV10, then PBEsol, with the search for lower states, in our DFT code, 5 runs (113 atoms): 250 to 1,042 s each on 8 vCPUs (AMD EPYC, AMD EPYC 9755).", "single points in HSE06, then DD-PBE0, with the search for lower states, in our DFT code, 5 runs (113 atoms): 40 to 57 s each on one H100.", "relaxations of the film with the guest taken out, in r²SCAN at the searches' cutoff, in our DFT code, 3 runs (112 atoms): 306 to 402 s each on 4 vCPUs (AMD EPYC 9755).", "bands that could complete a lower chain, in r²SCAN at the searches' cutoff, in our DFT code (113 atoms): 93 s on one H100."]}